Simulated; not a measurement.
{"formula": "Ca2CrPt4Ge3", "space_group": "P-4m2", "property": "relaxed structure and formation energy", "method": {"name": "r²SCAN", "program": "our DFT code", "known_error": "On magnetic metals in our tests, it missed measured formation enthalpies by 0.08 eV per atom and volumes by 2% on average. Its competing phases and elements may have used any of our builds. Put on one zero, their energies agreed within 0.13 meV per atom in nine of ten, but about one magnetic run in fifty ended in another state."}, "notes": ["A learned potential took the relaxation's first steps, and DFT finished it. No distortion of lower symmetry was looked for, except any that an order of spins or orbitals brings, so the crystal may be unstable against one.", "The values with spin–orbit coupling rest on a further run, with no atom moved and the spins started along c. All the others leave it out. In our tests on six compounds, our DFT code and VASP differed by 0.01 eV per atom on average in the coupling's effect on the formation energy.", "The hull is built from a list of measured and predicted phases of these elements, in the same method. Most of those were relaxed by a learned potential and then loosely by DFT, which in a few left the potential's cell as it was.", "In our tests the cohesive energies of 22 transition metals missed by 0.4 eV per atom on average, and a compound carries its elements' errors in proportion.", "The states at the Fermi level are averaged over about 0.1 eV.", "A label such as Pt1 counts that element's sites, in the structure's order.", "Our list of phases has no other structure of this formula, so none was compared.", "r²SCAN puts the magnetic metals Cr, Fe and Co too low in energy beside many of their compounds, so one that has been made can seem unstable, most of all where that element is among its competing phases. In our tests, the formation energies of CoSb, Co₂P, Zr₂Co, HfCo₂, FeGe, FeSi and Cr₃Si lay about 0.1 to 0.2 eV per atom above measured ones, but those of Pt's alloys with Cr or Fe (CrPt₃, FePt, FePt₃ and Fe₃Pt) lay about as far below.", "r²SCAN can give a metal moments that are too large, or that the real one lacks, and can choose the wrong order."], "structure": {"cell": {"a": 4.163, "c": 10.701}, "sites": [["Ca", "2g", 0, 0.5, 0.252], ["Cr", "1a", 0, 0, 0], ["Pt", "1c", 0.5, 0.5, 0.5], ["Pt", "1d", 0, 0, 0.5], ["Pt", "2g", 0, 0.5, 0.8616], ["Ge", "1b", 0.5, 0.5, 0], ["Ge", "2g", 0, 0.5, 0.6355]], "relaxed_in": "r²SCAN", "before_relaxation": {"source": "a calculated one from the Alexandria database", "space_group": "P-4m2", "cell": {"a": 4.145, "c": 11.002}, "sites": [["Ca", "2g", 0, 0.5, 0.252], ["Cr", "1a", 0, 0, 0], ["Pt", "1c", 0.5, 0.5, 0.5], ["Pt", "1d", 0, 0, 0.5], ["Pt", "2g", 0, 0.5, 0.8583], ["Ge", "1b", 0.5, 0.5, 0], ["Ge", "2g", 0, 0.5, 0.636]]}}, "values": {"formation_energy_eV_per_atom": -0.784, "energy_above_hull_meV_per_atom": 29, "cohesive_energy_eV_per_atom": 4.98, "band_gap_eV": 0.0, "states_at_fermi_level_per_eV_per_atom": 0.48, "unenhanced_sommerfeld_coefficient_mJ_per_K2_per_mol_of_atoms": 1.14, "density_g_per_cm3": 10.12, "volume_Å3_per_atom": 18.54, "magnetic_order": "antiferromagnetic", "kind_of_order_is_decided_in_this_method": true, "net_moment_μB_per_formula_unit": 0.0, "formation_energy_with_spin_orbit_eV_per_atom": -0.764, "band_gap_with_spin_orbit_eV": 0.0, "states_at_fermi_level_with_spin_orbit_per_eV_per_atom": 0.5, "dimensions_of_bonding": 3, "is_polar": false, "nearest_neighbours_Å": {"Pt–Ge": 2.42, "Cr–Pt": 2.55, "Ca–Ge": 3.18}, "neighbours": {"Ca": "6 Ge (4 at 3.18 and 2 at 3.41 Å), 8 Pt (4 at 3.18 and 4 at 3.37 Å) and 2 Cr at 3.41 Å", "Cr": "4 Pt at 2.55 Å, 4 Ge at 2.94 Å and 4 Ca at 3.41 Å [distorted cuboctahedron]", "Pt1 and Pt2": "4 Ge at 2.54 Å, 4 Pt at 2.94 Å and 4 Ca at 3.37 Å", "Pt3": "3 Ge (1 at 2.42 and 2 at 2.55 Å), 2 Cr at 2.55 Å and 4 Ca at 3.18 Å", "Ge1": "4 Pt at 2.55 Å, 4 Cr at 2.94 Å and 4 Ca at 3.41 Å [distorted cuboctahedron]", "Ge2": "5 Pt (1 at 2.42 and 4 at 2.54 Å) and 4 Ca at 3.18 Å"}, "lowest_mixture_of_other_formulas": [{"formula": "CaPt2Ge2", "space_group": "P2_1/c", "share_of_atoms": 0.5, "formation_energy_eV_per_atom": -0.848, "structure_is_from": "OQMD"}, {"formula": "CaPtGe", "space_group": "Pnma", "share_of_atoms": 0.3, "formation_energy_eV_per_atom": -0.979, "structure_is_from": "the Materials Project"}, {"formula": "CrPt", "space_group": "P4/mmm", "share_of_atoms": 0.2, "formation_energy_eV_per_atom": -0.477, "structure_is_from": "the Materials Project"}], "energy_above_that_mixture_meV_per_atom": 29}, "notes_on_the_results": {"notes": ["The formation energy is relative to fcc Ca, antiferromagnetic bcc Cr, fcc Pt and diamond Ge."]}, "run_times": {"relaxation_and_ground_state": ["The learned potential PET-OMat, first guess at the structure, which DFT may not use (10 atoms): 10 s on 4 vCPUs (AMD EPYC).", "Our DFT code, r²SCAN single point, 2 runs (10 atoms, spin-polarised): 20 s (50 k-points) and 28 s (256 k-points, light settings) on 4 vCPUs (AMD EPYC).", "Our DFT code, r²SCAN single point, 7 runs (spin-polarised): from 18 s to 32 s (both of those: 20 atoms, 128 k-points, light settings) on 16 vCPUs (AMD EPYC), summing to 2.8 min.", "Our DFT code, r²SCAN relaxation, 2 runs (spin-polarised): 17 s (10 atoms, 196 k-points, 5 steps) and 43 s (20 atoms, 100 k-points, 6 steps) on 16 vCPUs (AMD EPYC).", "Our DFT code, r²SCAN single point with band energies (20 atoms, 243 k-points, bands at 65 k-points, spin-polarised): 60 s on 16 vCPUs (AMD EPYC).", "Our DFT code, r²SCAN single point with density of states (20 atoms, 75 k-points, 600-point k-mesh for the density of states, spin-polarised): 46 s on 16 vCPUs (AMD EPYC).", "Our DFT code, r²SCAN+SOC single point with density of states (20 atoms, 75 k-points, 600-point k-mesh for the density of states): 95 s on 16 vCPUs (AMD EPYC).", "Together these used 2.0 vCPU-hours."]}}